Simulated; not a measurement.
{"formula": "MgFe4(PO4)4", "space_group": "P-1", "property": "magnetic ordering temperature, exchange couplings and magnons", "method": {"name": "r²SCAN+U (U = 2.5 eV on Fe) fit to collinear orders' energies, with a classical Monte Carlo", "program": "The DFT code and UppASD 6.0.2", "known_error": "On oxides and fluorides with a U it was mostly too low, and came within a quarter of the measured ordering temperature for 7 of 9 in our first test but only 1 of 11 in a second, where it gave 0.1 to 2 times the measured one, and it was far too high for a ferromagnetic iodide."}, "notes": ["These values belong to the calculated collinear order, which may well not be the real one, and another order would have others.", "The couplings are from the energies of collinear orders, with the relaxed crystal held. 26 runs were made, in cells of up to 50 atoms. The k-meshes have 16 to 32 points.", "The model leaves out anisotropy, which can hold a collinear order against a small gain.", "The Curie–Weiss temperature is much rougher than an ordering temperature, and can have the wrong sign where couplings compete.", "A coupling's neighbours are the number of such pairs that an atom of its first site has, on average.", "With a U the couplings and magnons may still be too strong. Classical spins order too low, which can hide that in the temperature.", "An element's sites are numbered as they come in the structure.", "The remaining notes are on the crystal's structure and ground state.", "In our tests on oxides, the gap in r²SCAN with a U missed measured ones by 0.5 eV on average, and was about as often too wide as too narrow.", "r²SCAN+U can choose the wrong magnetic order, or give one to a crystal that really has none."], "structure": {"cell": {"a": 5.126, "b": 8.257, "c": 8.671, "alpha": 85.71, "beta": 89.14, "gamma": 77.56}, "sites": [["Mg", "1a", 0, 0, 0], ["Fe", "2i", 0.1239, 0.635, 0.0632], ["Fe", "2i", 0.4448, 0.808, 0.5237], ["P", "2i", 0.1113, 0.1974, 0.6409], ["P", "2i", 0.4046, 0.2396, 0.1197], ["O", "2i", 0.0401, 0.172, 0.8116], ["O", "2i", 0.1409, 0.7447, 0.4564], ["O", "2i", 0.2563, 0.1022, 0.117], ["O", "2i", 0.2408, 0.3996, 0.0265], ["O", "2i", 0.2978, 0.3192, 0.6151], ["O", "2i", 0.2865, 0.0373, 0.5773], ["O", "2i", 0.315, 0.7991, 0.9541], ["O", "2i", 0.4336, 0.2933, 0.2844]], "relaxed_in": "r²SCAN+U (U = 2.5 eV on Fe)", "starting_structure": "a calculated one from the Alexandria database"}, "values": {"neel_temperature_K": null, "mean_field_temperature_K": null, "curie_weiss_temperature_K": -78, "model_keeps_the_order": false, "magnon_bandwidth_meV": null, "mean_spins_with_what_they_induce_μB": {"Fe1": 4.0, "Fe2": 5.0}, "chief_couplings": [{"pair": "Fe1–Fe1", "distance_Å": 3.07, "neighbours": 1, "spins": "opposed", "J_meV": 0.7}, {"pair": "Fe1–Fe1", "distance_Å": 4.19, "neighbours": 1, "spins": "opposed", "J_meV": -0.47}, {"pair": "Fe1–Fe1", "distance_Å": 5.13, "neighbours": 2, "spins": "parallel", "J_meV": -0.06}, {"pair": "Fe2–Fe2", "distance_Å": 3.33, "neighbours": 1, "spins": "opposed", "J_meV": -18.7}, {"pair": "Fe2–Fe2", "distance_Å": 4.96, "neighbours": 1, "spins": "opposed", "J_meV": -4.0}, {"pair": "Fe2–Fe2", "distance_Å": 5.04, "neighbours": 1, "spins": "opposed", "J_meV": -0.06}, {"pair": "Fe2–Fe2", "distance_Å": 5.13, "neighbours": 2, "spins": "parallel", "J_meV": -1.6}, {"pair": "Fe1–Fe2", "distance_Å": 4.77, "neighbours": 1, "spins": "opposed", "J_meV": -0.2}, {"pair": "Fe1–Fe2", "distance_Å": 5.09, "neighbours": 1, "spins": "parallel", "J_meV": -0.49}, {"pair": "Fe1–Fe2", "distance_Å": 5.14, "neighbours": 1, "spins": "opposed", "J_meV": -0.26}, {"pair": "Fe1–Fe2", "distance_Å": 5.33, "neighbours": 1, "spins": "opposed", "J_meV": -1.6}, {"pair": "Fe1–Fe2", "distance_Å": 5.78, "neighbours": 1, "spins": "opposed", "J_meV": -1.2}, {"pair": "Fe1–Fe2", "distance_Å": 6.08, "neighbours": 1, "spins": "parallel", "J_meV": -0.01}, {"pair": "Fe1–Fe2", "distance_Å": 6.23, "neighbours": 1, "spins": "parallel", "J_meV": -0.6}]}, "ground_state": {"method": "r²SCAN+U", "program": "dft", "energy_above_hull_meV_per_atom": 86, "magnetic_order": "antiferromagnetic"}, "notes_on_the_results": {"notes": ["They are fitted to E = −Σ J e·e over pairs of unit vectors, so a positive J favours parallel spins. There are 16 couplings, out to 6.6 Å, which take in those of longer bonds. Of the couplings, 2 are too small to tell from none, and taken as none. The fit misses the energies by 0.01 meV per spin, where those energies span 14 meV per spin.", "All of one atom's couplings add up to: Fe1 +1.72, Fe2 +21.6 meV. In such a sum each counts as positive where it favours this order. In the model, parallel spins lie 14 meV per spin above this order, with the structure held.", "Cooled in UppASD, the model ends in another collinear order, 0.60 meV per spin below this order. That gain is 9.3% of the cooled state's energy. In that state the Fe1–Fe1 pairs at 3.07 Å that are opposed in this order have a mean cosine of +1.00, and the Fe1–Fe2 pairs at 5.09 Å that are parallel in this order have a mean cosine of −1.00.", "In a classical Monte Carlo (UppASD) the cooled state orders at 12 K, against 77 K in mean field. Since that state isn't the collinear order that was calculated, neither of its temperatures is given as a value.", "With the same couplings, quantum spins that all had one S would have mean-field and Curie–Weiss temperatures (S + 1)/S times as large as these classical ones. But the model's moments differ in size, and if the real spins do too, no such factor holds."]}, "run_times": {"this_property": ["r²SCAN+U single point, 26 runs (spin-polarised): from 12 s to 49 s (both of those: 50 atoms, 18 k-points) on 16 vCPUs, summing to 10 min.", "UppASD, classical Heisenberg Monte Carlo temperature scan with the model's ground state (4 spins and 23 couplings per cell, supercells of some thousands of spins): 20 s on 16 vCPUs (Intel Xeon).", "Together these used 2.8 vCPU-hours."]}}